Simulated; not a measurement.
{"film": "amorphous In–Ga–Zn oxide (In:Ga:Zn = 1:1:2)", "defect": "one added H", "series": "Added H atoms in amorphous In–Ga–Zn oxide (In:Ga:Zn = 1:1:2), from site to site", "method": "Plane-wave PAW DFT in our DFT code, at the one k-point (¼, ¼, ¼) and at the film's own fixed lattice. r²SCAN found the structures, with the middle of a smooth cutoff at 330 eV in the searches and then at 540 eV. HSE06, DD-PBE0 and HISS are single points at those structures, at 510 eV. DD-PBE0 has 1/ε∞ = 0.28 of exact exchange, by the film's calculated ε∞, and HISS is a double range-separated hybrid. An even number of electrons was relaxed without spin, and then tested for a lower magnetic state in r²SCAN, but in the hybrids only at saddles with a narrow gap. \"HSE06, relaxed\" is no single point, but has each structure converged again in HSE06. At each charge DFT relaxed starting structures about the site, and for a full shell that stayed there a learned potential proposed more. The lowest form at the site was taken, which needn't be the lowest in the cell. Where hops were searched, it then settled, step by step, into any lower minimum that it reaches with its electrons kept, either over less than 0.2 eV or, if that minimum is no hop away, by a way no higher than its lowest hop. Values are for the settled form unless they say otherwise. H was searched throughout one sphere, of radius 3.5 Å about an O, so its forms lie at different places. At +1 it's a hydroxyl. At −1 it was searched as H⁻ on metal, and separately as a hydroxyl beside two electrons that metals trap within 4.2 Å of the H, and a level takes the lower of those in each method unless it says otherwise. That second search mostly began by drawing two metals together as the O between them made way. It had no learned potential, hops or settling, so how fast its form arises is unknown, and charge 0 wasn't started from it. A hop moves an O or H by over 1.5 Å to another site, or changes what an H is bonded to. It keeps any trapped electrons at every minimum and saddle on its way, and in r²SCAN has a barrier back of at least 0.15 eV. Its barrier is r²SCAN's highest saddle over the start, with no zero-point energy or correction for images. Where it has several, those within 0.1 eV of that one were tested too, and some lower ones, as where its prefactor is large. Its rate adds the waiting time over any of them that lengthens the wait by a quarter or more in some method. An untested one may still be the slowest. A rate is along that one way, and counts no time in any minimum but the start. A hop's end may fall further. A single hop may be undone, so these aren't the activation energies of diffusion. Climbing-image nudged elastic bands (NEBs) ran towards the likeliest neighbouring minima. A saddle was sought at each hump, and any that converged was relaxed down both sides, until saddles, or NEBs with no hump, joined the two ends, or a few rounds had run. The lowest hops found are given, with each sort of end in turn. Rates are from harmonic transition-state theory with quantum modes and no thermal expansion, times Skodje and Truhlar's tunnelling factor for a parabolic barrier. A prefactor is one saddle's rate divided by exp(−barrier/kT), so it includes the zero-point energy, which the barrier leaves out. Every method's rate has r²SCAN's prefactor, in which any other mode within 15 cm⁻¹ of zero counts as 15. The modes are the whole cell's, at the lower cutoff. Structures and charges are r²SCAN's. In, Ga and Zn count as bonded to O within 2.65, 2.35 and 2.5 Å, and to H within 2.45, 2.2 and 2.25. A bond to O is broken or made if it passes that by 0.15 Å on both sides. Coordinates are in Å from the O, the vacant site, the H or the middle of two H.", "film's_making": "The film is modelled by 8 cubic, periodic and stoichiometric cells of 162 atoms, with no surface and no hydrogen of their own. A learned potential cooled each from a melt, at 30 K/ps from 1,900 to 700 K, at no pressure. Most compositions were cooled more slowly, but those like this one then tend to crystallise. r²SCAN relaxed the cells to zero pressure, though a cube keeps a shear stress of about 1 GPa, and aged them: it put a vacancy (neutral, and +2) or a proton at each O, or a hydride beside each metal atom, relaxed, undid that and relaxed again, and kept any form that was over 0.04 eV lower with no O–O or metal–metal bond. A wider search can still find lower ones. A sputtered or ALD film isn't made so, and its structure may differ.", "known_errors": "At 34 sites r²SCAN's search was repeated with twice the effort and another seed. Of their 50 lowest barriers, 37 stayed within 0.05 eV. The rest moved by a median of 24%, and three several-fold, mostly as the defect began in another form. At the full cutoff and with opposite finite differences, 12 hops' r²SCAN prefactors moved by 0.08 of a decade (root mean square; 20%), but the harmonic approximation itself wasn't tested. Converged again in cells eight times as large, in r²SCAN at the lower cutoff, 61 barriers moved by 0.10 eV (root mean square; 12% of their mean), and most where the defect rearranges the film widely. Nine more had saddles whose filled level lay over r²SCAN's conduction edge or within 0.3 eV of it, and at least four of those ionised. Even with their electrons kept at the defect, the nine fell by 25% on average (17% in HSE06 at those structures), and two by over 75%. At the same structures, 31 r²SCAN barriers differed in VASP by 0.05 eV (root mean square; 6%). Against the RPA at the same structures, 36 barriers of defects with H were on average 12% lower in r²SCAN, and 7 to 8% in HSE06 and DD-PBE0, while HISS's scattered by 12%. For 24 of bare vacancies, the root mean square difference was 5% in HSE06 and DD-PBE0, 10% in r²SCAN and 14% in HISS. ", "lab_check": "We found no measurement of single hops in a film, or of H⁻'s, so only H⁺'s long-range diffusion was tested. For H⁺ in crystalline In₂O₃, HSE06's diffusivity at 450 °C was 6 times the measured one, within our bar of 30 times, but its activation energy was 44% (0.21 eV) too high, which misses our bar of 25%. In amorphous InGaZnO₄, HSE06's diffusivity (a geometric mean of eight cells) was off from four measured ones by a factor of 12 (from the logarithms' root mean square), within the bar of 30, being about 12 times too low at 100 °C and 19 times too high at 400. Its activation energy was 54% (0.44 eV) over the slope through those four, which misses the bar of 25%, and the other methods' were 46 to 68% over. The search was widened after the first comparison, in which HSE06 had a factor of 14 and 61%. The four are from one study, by way of a later paper's figure, of films rich in H whose ratio we took to be 1:1:1, and don't lie on one line: deuterium's slope up to 200 °C is 0.89 eV, and H's from 300 °C is 1.29. In crystalline ZnO, where we set no bar as measured slopes disagree, HSE06's diffusivity at 300 °C was about 85 times two measured ones, which traps may lower. Models of films' anneals and transistors' drift that were built on like calculations have missed their tests against measurements.", "cell": {"atoms": "In18 Ga18 Zn36 O90", "side_Å": 12.8, "film's_density_g/cm³": 5.67}, "site": "cell 6, site 156, an O that was chosen at random, apart from its cell's others", "charges": [{"charge": "+1", "start": {"hydrogen_is": "a hydroxyl", "hydrogen": [{"nearest_O_Å": 0.978, "next_O_Å": 2.27, "between_those_O_Å": 3.17, "nearest_O's_metals": "Ga at 1.90 Å (4 O), Zn at 2.07 Å (5 O)", "Bader_charge_e": 0.61}]}, "search": "39 relaxations at neighbouring places, 56 NEBs and 63 saddles", "hops": [{"hop": "the proton moves to another O", "saddles_on_the_way": 1, "H_moves_Å": [1.19], "film's_change": {"furthest_move": "Zn by 0.50 Å", "bonds_broken": "1 Zn–O", "bonds_made": "1 Zn–O"}, "saddle": {"its_unstable_mode_moves_most": "H", "hydrogen": [{"nearest_O_Å": 1.219, "next_O_Å": 1.28, "between_those_O_Å": 2.48, "nearest_O's_metals": "Zn at 1.94 Å (4 O), Ga at 1.97 Å (4 O), Zn at 2.03 Å (4 O)", "Bader_charge_e": 0.62}], "atoms_within_3.5_Å_of_the_moving_H_xyz": "H 0.00 0.00 0.00; O -0.58 1.06 -0.18; O 0.83 -0.98 -0.02; Ga 1.89 -0.38 -1.44; Zn 0.84 2.17 0.76; O -1.40 -0.08 2.04; Zn -1.05 1.10 -2.05; Ga -1.72 1.59 1.34; O 0.52 0.00 -2.68; O 1.23 1.05 2.33; Zn 1.75 -1.83 1.54; In -0.37 -3.11 -0.61; Ga -0.01 -0.03 3.28; O -2.22 -2.43 0.13; O 2.55 1.32 -1.78", "imaginary_wavenumber_cm⁻¹": 1047}, "end": {"hydrogen_is": "a hydroxyl", "hydrogen": [{"nearest_O_Å": 0.987, "next_O_Å": 2.07, "between_those_O_Å": 2.98, "nearest_O's_metals": "Zn at 1.97 Å (4 O), Ga at 2.05 Å (4 O), Zn at 2.08 Å (4 O)", "Bader_charge_e": 0.62}]}, "end_over_the_start_eV": {"r²SCAN": 0.27, "HSE06": 0.3, "DD-PBE0": 0.31, "HISS": 0.34, "HSE06, relaxed": 0.3}, "barrier_eV": {"r²SCAN": 0.51, "HSE06": 0.58, "DD-PBE0": 0.61, "HISS": 0.7, "HSE06, relaxed": 0.58}, "barrier's_range_across_methods": {"eV": 0.19, "percent_of_their_mean": 33}, "zero-point_change_eV": -0.13, "rates": {"100 °C": {"prefactor_THz": 500.0, "log10_of_the_rate_per_second": {"r²SCAN": 7.8, "HSE06": 6.9, "DD-PBE0": 6.5, "HISS": 5.2, "HSE06, relaxed": 6.9}, "range_in_decades": 2.6, "H's_rate_over_D's": 4.8}, "250 °C": {"prefactor_THz": 130.0, "log10_of_the_rate_per_second": {"r²SCAN": 9.2, "HSE06": 8.6, "DD-PBE0": 8.3, "HISS": 7.3, "HSE06, relaxed": 8.6}, "range_in_decades": 1.9, "H's_rate_over_D's": 3.1}, "400 °C": {"prefactor_THz": 63.0, "log10_of_the_rate_per_second": {"r²SCAN": 10.0, "HSE06": 9.5, "DD-PBE0": 9.3, "HISS": 8.5, "HSE06, relaxed": 9.5}, "range_in_decades": 1.5, "H's_rate_over_D's": 2.4}}}, {"hop": "the proton moves to another O", "saddles_on_the_way": 1, "H_moves_Å": [1.17], "film's_change": {"furthest_move": "O by 0.67 Å", "move_over_0.5_Å": "1 O and 2 Zn", "bonds_broken": "3 Zn–O", "bonds_made": "2 Zn–O"}, "saddle": {"its_unstable_mode_moves_most": "H", "hydrogen": [{"nearest_O_Å": 1.235, "next_O_Å": 1.29, "between_those_O_Å": 2.51, "nearest_O's_metals": "Ga at 1.94 Å (4 O), Ga at 2.04 Å (4 O), In at 2.25 Å (6 O)", "Bader_charge_e": 0.62}], "atoms_within_3.5_Å_of_the_moving_H_xyz": "H 0.00 0.00 0.00; O -0.83 0.45 0.80; O 0.94 -0.59 -0.65; Ga 0.38 0.61 2.31; O -0.41 2.34 -1.17; O 1.64 1.65 1.39; Zn 2.18 -1.51 0.75; Ga -1.35 2.38 0.40; O -2.00 -1.85 -0.70; Ga 1.90 0.15 -2.09; Zn 1.37 2.52 -0.37; O 1.07 -1.11 2.47; In -0.14 -2.59 -1.39; In -2.53 -0.96 1.22; O 0.71 -3.11 0.50; Ga 0.10 -2.68 2.23; Zn -0.87 1.78 -2.87", "imaginary_wavenumber_cm⁻¹": 1150}, "end": {"hydrogen_is": "a hydroxyl", "hydrogen": [{"nearest_O_Å": 0.989, "next_O_Å": 2.02, "between_those_O_Å": 2.95, "nearest_O's_metals": "Ga at 1.97 Å (4 O), Ga at 2.10 Å (4 O), In at 2.26 Å (6 O)", "Bader_charge_e": 0.62}]}, "end_over_the_start_eV": {"r²SCAN": 0.36, "HSE06": 0.45, "DD-PBE0": 0.46, "HISS": 0.49, "HSE06, relaxed": 0.44}, "barrier_eV": {"r²SCAN": 0.63, "HSE06": 0.77, "DD-PBE0": 0.81, "HISS": 0.93, "HSE06, relaxed": 0.76}, "barrier's_range_across_methods": {"eV": 0.3, "percent_of_their_mean": 39}, "zero-point_change_eV": -0.16, "rates": {"100 °C": {"prefactor_THz": 5400.0, "log10_of_the_rate_per_second": {"r²SCAN": 7.2, "HSE06": 5.4, "DD-PBE0": 4.8, "HISS": 3.1, "HSE06, relaxed": 5.4}, "range_in_decades": 4.1, "H's_rate_over_D's": 4.9}, "250 °C": {"prefactor_THz": 1200.0, "log10_of_the_rate_per_second": {"r²SCAN": 9.0, "HSE06": 7.7, "DD-PBE0": 7.3, "HISS": 6.1, "HSE06, relaxed": 7.7}, "range_in_decades": 2.9, "H's_rate_over_D's": 3.2}, "400 °C": {"prefactor_THz": 550.0, "log10_of_the_rate_per_second": {"r²SCAN": 10.0, "HSE06": 9.0, "DD-PBE0": 8.7, "HISS": 7.8, "HSE06, relaxed": 9.0}, "range_in_decades": 2.3, "H's_rate_over_D's": 2.5}}}, {"hop": "the proton moves to another O", "saddles_on_the_way": 1, "H_moves_Å": [2.64], "film's_change": {"furthest_move": "O by 0.31 Å"}, "saddle": {"its_unstable_mode_moves_most": "O", "hydrogen": [{"nearest_O_Å": 1.002, "next_O_Å": 1.82, "between_those_O_Å": 2.74, "nearest_O's_metals": "Ga at 1.96 Å (4 O), Ga at 2.03 Å (4 O), Zn at 2.18 Å (4 O)", "Bader_charge_e": 0.63}], "moving_O's_metals": "Ga at 1.80 Å (4 O), Zn at 1.92 Å (5 O)", "atoms_within_3.5_Å_of_the_moving_O_xyz": "O 0.00 0.00 0.00; Ga 0.64 0.59 -1.58; H 0.28 1.24 1.30; Zn 0.74 -1.23 1.28; O -0.05 1.95 1.93; In -1.64 -2.23 -0.86; O 1.57 -0.92 -2.29; O -0.79 -2.72 1.00; O -0.77 0.96 -2.81; O 2.12 -0.29 2.28; O -0.50 -0.80 3.04; O 3.05 0.97 -0.52; Zn 1.80 -2.53 -1.08; O -2.69 0.93 1.68; O 1.33 2.26 -2.06; Ga -1.37 0.81 2.96; Zn -0.66 3.31 0.35; O -2.20 2.65 -0.54", "imaginary_wavenumber_cm⁻¹": 129}, "end": {"hydrogen_is": "a hydroxyl", "hydrogen": [{"nearest_O_Å": 0.992, "next_O_Å": 1.82, "between_those_O_Å": 2.79, "nearest_O's_metals": "Ga at 1.97 Å (4 O), Ga at 2.03 Å (4 O), Zn at 2.22 Å (4 O)", "Bader_charge_e": 0.62}]}, "end_over_the_start_eV": {"r²SCAN": 0.5, "HSE06": 0.52, "DD-PBE0": 0.53, "HISS": 0.58, "HSE06, relaxed": 0.52}, "barrier_eV": {"r²SCAN": 0.77, "HSE06": 0.81, "DD-PBE0": 0.82, "HISS": 0.84, "HSE06, relaxed": 0.81}, "barrier's_range_across_methods": {"eV": 0.06, "percent_of_their_mean": 8}, "zero-point_change_eV": -0.02, "rates": {"100 °C": {"prefactor_THz": 7.4, "log10_of_the_rate_per_second": {"r²SCAN": 2.4, "HSE06": 2.0, "DD-PBE0": 1.8, "HISS": 1.6, "HSE06, relaxed": 1.9}, "range_in_decades": 0.8, "H's_rate_over_D's": 1.2}, "250 °C": {"prefactor_THz": 6.4, "log10_of_the_rate_per_second": {"r²SCAN": 5.3, "HSE06": 5.0, "DD-PBE0": 4.9, "HISS": 4.8, "HSE06, relaxed": 5.0}, "range_in_decades": 0.6, "H's_rate_over_D's": 1.1}, "400 °C": {"prefactor_THz": 5.8, "log10_of_the_rate_per_second": {"r²SCAN": 7.0, "HSE06": 6.7, "DD-PBE0": 6.7, "HISS": 6.5, "HSE06, relaxed": 6.7}, "range_in_decades": 0.5, "H's_rate_over_D's": 1.1}}}]}, {"charge": "−1", "start": {"hydrogen_is": "H on metal", "hydrogen": [{"nearest_O_Å": 2.426, "its_metals": "Ga at 1.56 Å (3 O), In at 2.42 Å (5 O)", "Bader_charge_e": -0.43}]}, "search": "22 relaxations at neighbouring places, 15 NEBs and 25 saddles", "ionising": "It can give electrons to the conduction band, as it becomes a hydroxyl. In r²SCAN the lowest such way found has its top 1.02 eV over the start. That is only an upper bound, and has no rate, since the band lies well over its true edge at this k-point.", "hops": [{"hop": "H moves among the metals", "saddles_on_the_way": 1, "H_moves_Å": [2.45], "film's_change": {"furthest_move": "O by 1.20 Å", "move_over_0.5_Å": "3 O and 2 Zn", "bonds_broken": "1 In–O and 3 Zn–O", "bonds_made": "1 Ga–O and 2 Zn–O"}, "saddle": {"its_unstable_mode_moves_most": "H", "hydrogen": [{"nearest_O_Å": 2.459, "its_metals": "Ga at 1.78 Å (4 O), Zn at 2.02 Å (4 O)", "Bader_charge_e": -0.48}], "atoms_within_3.5_Å_of_the_moving_H_xyz": "H 0.00 0.00 0.00; Ga 1.04 -0.05 -1.45; Zn -2.00 0.27 0.07; Zn 1.37 -1.62 1.04; O 1.40 -1.83 -0.85; O -1.34 1.96 -0.66; O 0.99 -0.18 2.35; O 1.52 1.80 -0.99; O -0.39 -0.58 -2.49; O -1.77 -0.76 1.77; Ga 0.22 2.63 0.12; Ga -0.73 0.32 2.83; Ga -1.13 -2.23 -2.07; O 1.47 2.67 1.54; In 2.97 1.58 0.64", "imaginary_wavenumber_cm⁻¹": 111}, "end": {"hydrogen_is": "H on metal", "hydrogen": [{"nearest_O_Å": 2.404, "its_metals": "Zn at 1.62 Å (3 O), Ga at 1.70 Å (4 O)", "Bader_charge_e": -0.45}]}, "end_over_the_start_eV": {"r²SCAN": 0.14, "HSE06": 0.17, "DD-PBE0": 0.19, "HISS": 0.23, "HSE06, relaxed": 0.17}, "barrier_eV": {"r²SCAN": 0.54, "HSE06": 0.58, "DD-PBE0": 0.61, "HISS": 0.73, "HSE06, relaxed": 0.58}, "barrier's_range_across_methods": {"eV": 0.19, "percent_of_their_mean": 31}, "zero-point_change_eV": -0.08, "rates": {"100 °C": {"prefactor_THz": 230.0, "log10_of_the_rate_per_second": {"r²SCAN": 7.0, "HSE06": 6.5, "DD-PBE0": 6.1, "HISS": 4.5, "HSE06, relaxed": 6.6}, "range_in_decades": 2.6, "H's_rate_over_D's": 1.5}, "250 °C": {"prefactor_THz": 140.0, "log10_of_the_rate_per_second": {"r²SCAN": 8.9, "HSE06": 8.5, "DD-PBE0": 8.3, "HISS": 7.1, "HSE06, relaxed": 8.6}, "range_in_decades": 1.8, "H's_rate_over_D's": 1.3}, "400 °C": {"prefactor_THz": 110.0, "log10_of_the_rate_per_second": {"r²SCAN": 10.0, "HSE06": 9.7, "DD-PBE0": 9.5, "HISS": 8.6, "HSE06, relaxed": 9.7}, "range_in_decades": 1.4, "H's_rate_over_D's": 1.2}}}, {"hop": "H moves among the metals", "saddles_on_the_way": 1, "H_moves_Å": [2.31], "film's_change": {"furthest_move": "O by 1.12 Å", "move_over_0.5_Å": "1 O", "bonds_broken": "1 In–O", "bonds_made": "1 Ga–O"}, "saddle": {"its_unstable_mode_moves_most": "H", "hydrogen": [{"nearest_O_Å": 2.379, "its_metals": "Ga at 1.85 Å (4 O), Ga at 2.09 Å (4 O)", "Bader_charge_e": -0.49}], "atoms_within_3.5_Å_of_the_moving_H_xyz": "H 0.00 0.00 0.00; Ga -0.07 1.84 -0.22; Ga 0.88 -0.57 -1.81; O 1.37 1.32 -1.43; O -1.69 1.33 -1.08; O 0.73 -0.87 2.15; Zn -2.47 -0.19 -0.20; Zn 1.17 -2.24 0.80; Ga -0.99 -0.30 2.52; O 1.25 2.13 1.17; O 1.04 -2.33 -1.09; O -2.03 -1.31 1.39; O -0.71 -1.07 -2.62; In 2.75 1.01 0.33; O -1.54 1.51 2.41; O 3.35 -0.82 -0.35", "imaginary_wavenumber_cm⁻¹": 298}, "end": {"hydrogen_is": "H on metal", "hydrogen": [{"nearest_O_Å": 2.248, "its_metals": "Ga at 1.59 Å (4 O), Ga at 1.95 Å (4 O)", "Bader_charge_e": -0.46}]}, "end_over_the_start_eV": {"r²SCAN": 0.01, "HSE06": 0.03, "DD-PBE0": 0.04, "HISS": 0.09, "HSE06, relaxed": 0.02}, "barrier_eV": {"r²SCAN": 0.59, "HSE06": 0.64, "DD-PBE0": 0.67, "HISS": 0.86, "HSE06, relaxed": 0.64}, "barrier's_range_across_methods": {"eV": 0.27, "percent_of_their_mean": 40}, "zero-point_change_eV": -0.12, "rates": {"100 °C": {"prefactor_THz": 530.0, "log10_of_the_rate_per_second": {"r²SCAN": 6.8, "HSE06": 6.1, "DD-PBE0": 5.6, "HISS": 3.2, "HSE06, relaxed": 6.1}, "range_in_decades": 3.7, "H's_rate_over_D's": 1.8}, "250 °C": {"prefactor_THz": 270.0, "log10_of_the_rate_per_second": {"r²SCAN": 8.8, "HSE06": 8.3, "DD-PBE0": 8.0, "HISS": 6.2, "HSE06, relaxed": 8.3}, "range_in_decades": 2.6, "H's_rate_over_D's": 1.5}, "400 °C": {"prefactor_THz": 200.0, "log10_of_the_rate_per_second": {"r²SCAN": 9.9, "HSE06": 9.5, "DD-PBE0": 9.3, "HISS": 7.9, "HSE06, relaxed": 9.5}, "range_in_decades": 2.0, "H's_rate_over_D's": 1.4}}}]}], "note_on_the_runs": "A run of rough relaxations has up to four, with the time of all and the steps of the longest.", "run_times": ["rough r²SCAN relaxations of a search, in our DFT code, 17 runs (163 atoms): 82 to 501 s each on 8 vCPUs (AMD EPYC).", "rough r²SCAN bands, with their saddles and descents, in our DFT code, 71 runs (163 atoms): 123 to 2,457 s each on 8 vCPUs (AMD EPYC, Intel Xeon).", "r²SCAN saddle search and single point, in our DFT code, 6 runs (163 atoms): 259 to 313 s each on 8 vCPUs (AMD EPYC, Intel Xeon).", "single points in HSE06, DD-PBE0, HISS, with the search for lower states, in our DFT code, 10 runs (163 atoms): 36 to 53 s each on one H200.", "HSE06 saddle search and single point, in our DFT code, 5 runs (163 atoms): 25 to 31 s each on one H200.", "r²SCAN relaxation and single point, in our DFT code, 5 runs (163 atoms): 220 to 239 s each on 8 vCPUs (AMD EPYC).", "HSE06 relaxation and single point, in our DFT code, 5 runs (163 atoms): 19 to 30 s each on one H200.", "the whole cell's rough r²SCAN force constants, by finite differences, in our DFT code, 7 runs (163 atoms): 152 to 189 s each on one H200."]}